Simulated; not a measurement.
{"fragment": "Al(N(CH3)2)F", "formula": "AlC2H6NF", "face": "IrAl(110)", "about": "Part of a network of reactions for the thermal atomic layer deposition of IrAl on itself. The slab was cut from the crystal at rev-vdW-DF2's lattice (a = 3.006 Å), and is 6.5 Å thick, with its lowest 50% of atoms held and Al and Ir outermost. In rev-vdW-DF2 it had the lowest surface energy, by only 1 to 3%, of 8 endings of 5 low-index faces that aren't polar, each in its smallest cell, at chemical potentials midway between those of the film's equilibria with its two neighbouring solids. In rev-vdW-DF2's tests of this slab with Cl, CO and an adatom, a finer k-mesh than the energies' moved an energy of adsorption by up to 0.04 eV (2.2%), a wider cell (where the site was the same) by 0.02 eV (1.0%), and more held layers by 0.08 eV (4.1%), where the percentages are of those energies' mean size.", "method": "Plane-wave PAW DFT. rev-vdW-DF2 made the structures and vibrations, from starts that learned potentials proposed, and r²SCAN+rVV10, optB88-vdW and RPBE are single points on those structures. optB88-vdW is close kin to rev-vdW-DF2, so their agreement shows little, and RPBE has no dispersion, so it binds large fragments too weakly. A star marks what is adsorbed. Each fragment is alone in its cell on a clean face, where a film that grows is crowded and rough. Energies are electronic, with no zero-point energy unless they say so. The slab is Al32Ir32, with its lowest 32 atoms held, in a cell of 1.02 nm² by 25 Å, with a dipole correction. Its k-mesh is 2×2 shifted for structures and 3×3 for energies, which are extrapolated from a Gaussian smearing of 0.2 eV. Each energy had a search for lower electronic states. rev-vdW-DF2's also tested for a magnet, and the other methods have spin only where it found one. Free molecules and solids were relaxed in rev-vdW-DF2 too, in cells and meshes of their own, and each method has one cutoff for them and the slab. Atoms count as bonded within 1.22 times the sum of their covalent radii plus 0.1 Å, and hollows of different stacking aren't told apart. Wavenumbers are with the slab held still, so by the reduced mass the stretch of a bond to one of its atoms is too low, by up to about half where that atom is much the lighter.", "search": "The learned potential PET-MAD relaxed 112 starts, which were made by docking it at random sites. It then tried 96 changes to the lowest. Another learned potential relaxed 144 more starts. DFT relaxed 4 of the proposed structures.", "known_errors": ["Against 9 binding energies of H, O and small molecules on Ru, Rh and Ir, derived from measurements, the mean absolute error was 0.33 eV (29% of the mean size) in rev-vdW-DF2, 0.49 (43%) in r²SCAN+rVV10, 0.33 (29%) in optB88-vdW and 0.29 (25%) in RPBE. In rev-vdW-DF2, all of them were too strong. RPBE's error is mostly that of NH₃ and two alkanes, which it binds too weakly or not at all. In rev-vdW-DF2, 7 differences between them of over 0.2 eV (0.61 on average) were 25% off, and 100% had the right sign. So rev-vdW-DF2 missed our pass mark (0.2 eV and 25%, with differences under 50% off and 85% right in sign). Trends between faces are barely tested. No measured case had a halogen, a precursor or a large ligand, or was on Mo or a compound.", "In all 26 whole reactions that were checked against tabulated enthalpies (of metal halides, carbonyls and RuO₄), all four methods put the way from the gaseous precursor to the film too far uphill, by a mean 1.6 to 1.9 eV a molecule (47% to 57% of the mean size). Their spread doesn't show this error, and how it's shared among the steps is unknown.", "A random 75 early fragments were searched again, about three times as hard and from another seed. In rev-vdW-DF2 that found a state over 0.1 eV lower (3% of a mean formation energy) in 6 of them, by at most 0.8 eV. The larger ones among them had had about 50 to 65 starts on PET-MAD, where later ones have 112."], "formation_energy_eV": {"reaction": "Al(solid) + 2 CH4(g) + NH3(g) + HF(g) → Al(N(CH3)2)F* + 3 H2(g)", "rev-vdW-DF2": -2.22, "r²SCAN+rVV10": -2.22, "optB88-vdW": -2.51, "RPBE": -0.85, "range": "1.66 eV, 85% of their mean size (0.29 eV without RPBE)", "signs": "agree"}, "in_rev-vdW-DF2": {"bonded": "Al to 2 Al and 2 Ir; N to 1 Al", "bonds_to_the_slab_Å": {"Al1–Ir(s)": [2.54, 2.54], "Al1–Al(s)": [2.7, 2.96], "N6–Al(s)": [2.03]}, "own_bonds_Å": {"Al1–N6": 1.93, "C2–N6": 1.48, "N6–C7": 1.48, "Al1–F11": 1.68}, "bader_charge_e": 0.49, "bader_charges_e": {"Al1": 2.24, "C2": 0.29, "N6": -1.5, "C7": 0.3, "F11": -0.88}, "work_function_eV": {"clean": 5.22, "with_it": 5.03}, "d_band_centre_of_the_bonded_atoms_when_clean_eV": -1.69, "largest_move_of_a_slab_atom_Å": 0.4, "poses_and_their_eV_above_it_on_the_structures_mesh": [["Al to 2 Al and 2 Ir; N to 1 Al", 0.0], ["Al to 2 Al and 2 Ir; F to 1 Al", 0.39], ["Al to 2 Al and 2 Ir; N to 1 Ir", 0.41]], "structure_Å": "Al1 0.00 0.00 1.88; C2 1.20 -2.33 3.10; H3 0.34 -2.83 2.65; H4 2.06 -3.03 3.07; H5 0.96 -2.11 4.15; N6 1.52 -1.08 2.38; C7 2.60 -0.38 3.11; H8 2.80 0.60 2.65; H9 2.31 -0.22 4.16; H10 3.54 -0.97 3.08; F11 -0.81 0.57 3.23; Al(s) -1.81 1.28 -0.08; Al(s) 1.83 -1.30 0.38; Ir(s) -0.89 -1.20 -0.18; Ir(s) 0.83 1.23 -0.18"}, "run_times": ["a search for a fragment's poses with the learned potential PET-MAD (75 atoms): 380 s on 16 vCPUs (AMD EPYC).", "relaxations with a learned potential, and not DFT (75 atoms): 29 s on one shared H100.", "rev-vdW-DF2 relaxation of a slab, 5 runs (64 to 75 atoms): 18 to 309 s each on 16 vCPUs (AMD EPYC, Intel Xeon).", "rev-vdW-DF2 single point on a slab, with a search for lower electronic states, 3 runs (64 to 75 atoms): 13 to 198 s each on 16 vCPUs (AMD EPYC).", "r²SCAN+rVV10 single point on a slab, with a search for lower electronic states, 2 runs (64 to 75 atoms): 79 to 468 s each on 16 vCPUs (AMD EPYC, Intel Xeon).", "optB88-vdW single point on a slab, with a search for lower electronic states, 2 runs (64 to 75 atoms): 30 to 37 s each on 16 vCPUs (AMD EPYC).", "RPBE single point on a slab, with a search for lower electronic states, 2 runs (64 to 75 atoms): 19 to 44 s each on 16 vCPUs (AMD EPYC).", "rev-vdW-DF2 force constants of an adsorbate by finite differences in the DFT code, 2 runs (75 atoms): 305 to 350 s each on 16 vCPUs (AMD EPYC)."]}